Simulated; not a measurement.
{"formula": "Na4MoO2N2", "space_group": "P-1", "property": "Bader charges", "method": {"name": "r²SCAN, with Bader's analysis of the density", "program": "our DFT code", "known_error": "In our tests on over 100 crystals, our DFT code's and VASP's mean charges of an element differed by 0.01 e in the median, and by about 0.3 e at most, in perchlorates, where our DFT code's match a calculation with all the electrons."}, "notes": ["A Bader charge is not an oxidation state: in a salt it's usually smaller, and in an alloy it also counts how the atoms share the space.", "Our own script averages the atoms' charges, and gives any maximum of the density on a bond between two like atoms of a non-metal or metalloid to those atoms.", "The remaining notes are on the crystal's structure and ground state.", "The gap in r²SCAN is typically 20 to 30% too narrow, by our tests."], "values": {"mean_charges_e": {"Na": 0.86, "Mo": 2.28, "O": -1.32, "N": -1.53}, "mean_basin_volumes_Å3": {"Na": 9.2, "Mo": 12.5, "O": 20.0, "N": 22.1}}, "structure": {"cell": {"a": 5.844, "b": 5.868, "c": 8.808, "alpha": 82.9, "beta": 71.77, "gamma": 68.94}, "sites": [["Na", "2i", 0.0205, 0.2612, 0.4422], ["Na", "2i", 0.1102, 0.7226, 0.1832], ["Na", "2i", 0.2591, 0.2384, 0.0165], ["Na", "2i", 0.445, 0.2418, 0.5988], ["Mo", "2i", 0.3413, 0.7199, 0.7626], ["O", "2i", 0.1407, 0.5162, 0.8141], ["O", "2i", 0.3477, 0.8434, 0.9468], ["N", "2i", 0.2054, 0.9622, 0.6376], ["N", "2i", 0.3446, 0.4559, 0.3535]], "relaxed_in": "r²SCAN", "starting_structure": "a calculated one from the Materials Project"}, "ground_state": {"method": "r²SCAN", "program": "our DFT code", "energy_above_hull_meV_per_atom": 0, "magnetic_order": "none"}, "run_times": {"this_property": ["Our DFT code, r²SCAN single point with Bader charges (18 atoms, 168 k-points): 17 s on 16 vCPUs (AMD EPYC)."]}}